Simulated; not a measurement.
{"formula": "Pd3Cu5Au3", "space_group": "Cm", "property": "Bader charges", "method": {"name": "r²SCAN, with Bader's analysis of the density", "program": "our DFT code", "known_error": "In our tests on over 100 crystals, our DFT code's and VASP's mean charges of an element differed by 0.01 e in the median, and by about 0.3 e at most, in perchlorates, where our DFT code's match a calculation with all the electrons."}, "notes": ["Sites are numbered by element in the order of the structure's list, and are given only where an element's atoms differ by 0.05 e or more.", "A Bader charge is not an oxidation state: in a salt it's usually smaller, and in an alloy it also counts how the atoms share the space.", "Our own script averages the atoms' charges, and gives any maximum of the density on a bond between two like atoms of a non-metal or metalloid to those atoms.", "Electrons between the atoms, as in an electride, count as an atom's unless the density has a maximum there.", "The values leave out spin–orbit coupling."], "values": {"mean_charges_e": {"Pd": -0.15, "Cu": 0.3, "Au": -0.34}, "charges_of_unlike_sites_e": {"Cu1": 0.27, "Cu2": 0.3, "Cu3": 0.34, "Cu4": 0.28, "Cu5": 0.29, "Au1": -0.35, "Au2": -0.39, "Au3": -0.28}, "mean_basin_volumes_Å3": {"Pd": 15.4, "Cu": 11.3, "Au": 17.7}}, "structure": {"cell": {"a": 13.879, "b": 3.81, "c": 6.127, "beta": 105.93}, "sites": [["Pd", "2a", 0, 0, 0], ["Pd", "2a", 0.2669, 0, 0.3464], ["Pd", "2a", 0.5515, 0, 0.7338], ["Cu", "2a", 0.1796, 0, 0.8983], ["Cu", "2a", 0.3605, 0, 0.807], ["Cu", "2a", 0.4516, 0, 0.2592], ["Cu", "2a", 0.6333, 0, 0.1728], ["Cu", "2a", 0.726, 0, 0.622], ["Au", "2a", 0.0915, 0, 0.4488], ["Au", "2a", 0.8106, 0, 0.0588], ["Au", "2a", 0.9052, 0, 0.5422]], "relaxed_in": "r²SCAN", "starting_structure": "a calculated one from the Alexandria database"}, "ground_state": {"method": "r²SCAN", "program": "our DFT code", "energy_above_hull_meV_per_atom": 38, "magnetic_order": "none"}, "run_times": {"this_property": ["Our DFT code, r²SCAN single point with Bader charges (11 atoms, 600 k-points): 39 s on 16 vCPUs (AMD EPYC)."]}}